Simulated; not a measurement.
{"formula": "Mg3PN", "space_group": "R-3c", "property": "relaxed structure and formation energy", "method": {"name": "r²SCAN", "program": "dft", "known_error": "On compounds other than oxides and halides in our tests, it missed measured formation enthalpies by 0.06 eV per atom and volumes by 1.6% on average. Its competing phases and elements may have used any of our builds. Put on one zero, their energies agreed within 0.13 meV per atom in nine of ten, but about one magnetic run in fifty ended in another state."}, "notes": ["A learned potential took the relaxation's first steps, and DFT finished it. No distortion of lower symmetry was looked for, except any that an order of spins or orbitals brings, so the crystal may be unstable against one.", "The hull is built from a list of measured and predicted phases of these elements, in the same method. Most of those were relaxed by a learned potential and then loosely by DFT, which in a few left the potential's cell as it was.", "The formation energy is relative to hcp Mg, black P (measured enthalpies usually start from red P or else from white P, which lies higher) and N₂ molecules.", "The gap in r²SCAN is typically 20 to 30% too narrow, by our tests."], "structure": {"cell": {"a": 5.902, "c": 14.311}, "sites": [["Mg", "18e", 0.4481, 0, 0.25], ["P", "6a", 0, 0, 0.25], ["N", "6b", 0, 0, 0]], "relaxed_in": "r²SCAN", "before_relaxation": {"source": "a calculated one from the Alexandria database", "space_group": "R-3c", "cell": {"a": 5.952, "c": 14.418}, "sites": [["Mg", "18e", 0.4451, 0, 0.25], ["P", "6a", 0, 0, 0.25], ["N", "6b", 0, 0, 0]]}}, "values": {"formation_energy_eV_per_atom": -0.89, "energy_above_hull_meV_per_atom": 0, "cohesive_energy_eV_per_atom": 3.55, "band_gap_eV": 2.09, "gap_is_direct": true, "least_direct_gap_eV": 2.09, "density_g_per_cm3": 2.72, "volume_Å3_per_atom": 14.39, "magnetic_order": "none", "dimensions_of_bonding": 3, "is_polar": false, "nearest_neighbours_Å": {"Mg–N": 2.1, "Mg–P": 2.64}, "neighbours": {"Mg": "2 N at 2.10 Å (163° apart), 4 P (1 at 2.64, 2 at 2.95 and 1 at 3.26 Å) and 8 Mg (4 at 2.95 and 4 at 3.00 Å) [MgN₂P₄ octahedron, uneven bonds, angles 82 to 98°]", "P": "12 Mg (3 at 2.64, 6 at 2.95 and 3 at 3.26 Å)", "N": "6 Mg at 2.10 Å"}, "lowest_mixture_of_other_formulas": [{"formula": "Mg3N2", "space_group": "Ia-3", "share_of_atoms": 0.5, "formation_energy_eV_per_atom": -0.922, "structure_is_from": "the Materials Project"}, {"formula": "Mg3P2", "space_group": "Ia-3", "share_of_atoms": 0.5, "formation_energy_eV_per_atom": -0.824, "structure_is_from": "the Materials Project"}], "energy_above_that_mixture_meV_per_atom": -18}, "notes_on_the_results": {"notes": ["Through its 4 P and 2 N, Mg shares faces with 8 Mg, edges with 4 Mg, and corners with 22 Mg (Mg–N/P–Mg 113 to 180°).", "Another structure of this formula, one built by analogy with a form of Ca₃AsN, in space group Pnma, lies 3 meV per atom below the crystal, which counts as a tie, and has nearly the same volume.", "No moments survive from a start with parallel spins.", "The band gap is direct, at Γ."]}, "run_times": {"relaxation_and_ground_state": ["The learned potential PET-MAD, first guess at the structure, which DFT may not use (10 atoms): 9 s on 4 vCPUs (Intel Xeon).", "r²SCAN single point, 2 runs (10 atoms): 8 s (4×4×4 k-mesh, spin-polarised) and 11 s (7×7×7 k-mesh) on 4 vCPUs (AMD EPYC).", "r²SCAN relaxation (10 atoms, 4×4×4 k-mesh, 5 steps): 6 s on 4 vCPUs (AMD EPYC).", "r²SCAN single point with band energies, 2 runs (10 atoms, 4×4×4 k-mesh): 6 s (bands at 3 k-points) and 8 s (bands at 60 k-points) on 4 vCPUs (AMD EPYC).", "Together these used 3.2 vCPU-minutes."]}}